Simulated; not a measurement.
{"formula": "Nb6MnFe", "space_group": "I4/mmm", "property": "Bader charges", "method": {"name": "r²SCAN, with Bader's analysis of the density", "program": "our DFT code", "known_error": "In our tests on over 100 crystals, our DFT code's and VASP's mean charges of an element differed by 0.01 e in the median, and by about 0.3 e at most, in perchlorates, where our DFT code's match a calculation with all the electrons."}, "notes": ["Sites are numbered by element in the order of the structure's list, and are given only where an element's atoms differ by 0.05 e or more.", "A Bader charge is not an oxidation state: in a salt it's usually smaller, and in an alloy it also counts how the atoms share the space.", "Our own script averages the atoms' charges, and gives any maximum of the density on a bond between two like atoms of a non-metal or metalloid to those atoms.", "Electrons between the atoms, as in an electride, count as an atom's unless the density has a maximum there.", "The remaining notes are on the crystal's structure and ground state.", "r²SCAN puts the magnetic metals Cr, Fe and Co too low in energy beside many of their compounds, so one that has been made can seem unstable, most of all where that element is among its competing phases.", "r²SCAN can give a metal moments that are too large, or that the real one lacks, and can choose the wrong order."], "values": {"mean_charges_e": {"Nb": 0.19, "Mn": -0.45, "Fe": -0.7}, "charges_of_unlike_sites_e": {"Nb1": 0.0, "Nb2": 0.29}, "mean_basin_volumes_Å3": {"Nb": 17.0, "Mn": 15.2, "Fe": 15.9}}, "structure": {"cell": {"a": 4.568, "c": 12.764}, "sites": [["Nb", "4e", 0, 0, 0.2475], ["Nb", "8g", 0, 0.5, 0.1205], ["Mn", "2a", 0, 0, 0], ["Fe", "2b", 0, 0, 0.5]], "relaxed_in": "r²SCAN", "starting_structure": "a calculated one from the Alexandria database"}, "ground_state": {"method": "r²SCAN", "program": "our DFT code", "energy_above_hull_meV_per_atom": 73, "magnetic_order": "antiferromagnetic"}, "run_times": {"this_property": ["Our DFT code, r²SCAN single point with Bader charges (16 atoms, 392 k-points, spin-polarised): 47 s on 16 vCPUs (AMD EPYC)."]}}